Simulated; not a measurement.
{"formula": "CsSmGeSe4", "space_group": "P2_12_12_1", "property": "the gap and the moments in HISS, a hybrid with two range separations", "method": {"name": "a middle-range hybrid, starting from the crystal as relaxed in r²SCAN+rVV10", "program": "dft", "run_in": "HISS", "in_general": "HISS has exact exchange only at middle range (Lucero et al., 2012). Spin–orbit coupling and zero-point motion are left out. Allowing for those, in our tests it usually beat HSE06 in main-group semiconductors above 1.5 eV (tetrahedral ones mostly within 0.3), copper and silver halides, and wide-gap ionic crystals, though there it stays too narrow. Narrower gaps were too wide, and transition-metal oxides' by up to 3 eV. The DFT code gives the levels and the moments, and our own scripts find the band edges among them.", "caveats": ["The 4f electrons of Sm are held in the core, so these bands lack their levels, some of which may really lie inside a gap.", "The authors of HISS fitted its three parameters partly to the band gaps of a small set of solids, and this crystal may have been among them.", "Our PAW files hold the 4f electrons of Sm in the core, as those of a trivalent ion, so its 4f moments and levels are left out unless a method treats that shell by name."]}, "notes": ["The DFT code calculated the crystal as relaxed in r²SCAN+rVV10, with no atom moved, in HISS, which has exact exchange only at middle range, on PBE: at most 36%, where two electrons are 0.8 Å apart, and none where they meet or are far apart.", "The 4f electrons of Sm are held in the core, so these bands lack their levels, some of which may really lie inside a gap."], "values": {"band_gap_by_HISS_in_eV": 2.91, "excess_of_the_least_direct_gap_over_the_band_gap_by_HISS_in_eV": 0.06}, "structure": {"cell": {"a": 6.713, "b": 7.075, "c": 18.255}, "sites": [["Cs", "4a", -0.0012, 0.0085, 0.0304], ["Sm", "4a", 0.2066, 0.5165, 0.7265], ["Ge", "4a", 0.2113, 0.0186, 0.336], ["Se", "4a", 0.0541, 0.7385, 0.8568], ["Se", "4a", 0.0636, 0.5154, 0.0867], ["Se", "4a", 0.0953, 0.2574, 0.8498], ["Se", "4a", 0.1037, 0.0812, 0.2161]], "relaxed_in": "r²SCAN+rVV10", "starting_structure": "a measured one from the Crystallography Open Database"}, "notes_on_the_results": {"notes": ["Band gap (HISS): 2.91 eV, indirect, from Γ to the zone-boundary point k = (0.5, 0, 0). The least direct gap is 2.98 eV, at Γ. r²SCAN+rVV10's own gap is 2.05 eV, and its least direct gap is 2.10 eV. Here k is in the reciprocal axes of the conventional cell."]}, "run_times": {"this_calculation": ["HISS single point with band energies (28 atoms, 12 k-points, bands at 7 k-points): 7.4 min on 32 vCPUs (AMD EPYC)."]}}